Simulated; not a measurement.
{"formula": "Tl2MgNiF6", "space_group": "Fm-3m", "property": "relaxed structure and formation energy", "method": {"name": "r²SCAN+U (U = 2.4 eV on Ni)", "program": "our DFT code", "known_error": "On oxides and halides with a U in our tests, it missed measured formation enthalpies by 0.03 eV per atom and volumes by 1% on average. Its competing phases and elements may have used any of our builds. Put on one zero, their energies agreed within 0.13 meV per atom in nine of ten, but about one magnetic run in fifty ended in another state."}, "notes": ["A learned potential took the relaxation's first steps, and DFT finished it. No distortion of lower symmetry was looked for, except any that an order of spins or orbitals brings, so the crystal may be unstable against one.", "The values with spin–orbit coupling rest on a further run, with no atom moved and the spins started along c. All the others leave it out. In our tests on six compounds, our DFT code and VASP differed by 0.01 eV per atom on average in the coupling's effect on the formation energy.", "The hull is built from a list of measured and predicted phases of these elements, in the same method. Most of those were relaxed by a learned potential and then loosely by DFT, which in a few left the potential's cell as it was.", "The energies of the metals with a U, and of O₂, F₂ and Cl₂, each have a shift that is fitted to measured formation enthalpies.", "In our tests on fluorides of Cr and Co, the method favoured the metal's higher valence by about 0.2 eV per metal atom, which bears on the energy above the hull.", "The formation energy is relative to hcp Tl, hcp Mg, Ni's fitted energy and F₂'s fitted energy.", "Our list of phases has no other structure of this formula, so none was compared.", "Its gap is called direct or indirect in the zone of the magnetic cell, which is twice as large as the crystal's primitive cell and folds its bands.", "In our tests on five chlorides and bromides, the gap in r²SCAN with a U was up to 1.5 eV too narrow. We have tested no fluoride, whose gap may be several eV too narrow.", "r²SCAN+U can choose the wrong magnetic order, or give one to a crystal that really has none."], "structure": {"cell": {"a": 8.17}, "sites": [["Tl", "8c", 0.25, 0.25, 0.25], ["Mg", "4a", 0, 0, 0], ["Ni", "4b", 0.5, 0.5, 0.5], ["F", "24e", 0.2488, 0, 0]], "relaxed_in": "r²SCAN+U (U = 2.4 eV on Ni)", "before_relaxation": {"source": "a calculated one from the Alexandria database", "space_group": "Fm-3m", "cell": {"a": 8.287}, "sites": [["Tl", "8c", 0.25, 0.25, 0.25], ["Mg", "4a", 0, 0, 0], ["Ni", "4b", 0.5, 0.5, 0.5], ["F", "24e", 0.2491, 0, 0]]}}, "values": {"formation_energy_eV_per_atom": -2.626, "energy_above_hull_meV_per_atom": 4, "band_gap_eV": 3.9, "gap_is_direct": true, "least_direct_gap_eV": 3.9, "density_g_per_cm3": 7.38, "volume_Å3_per_atom": 13.63, "magnetic_order": "antiferromagnetic", "kind_of_order_is_decided_in_this_method": true, "net_moment_μB_per_formula_unit": 0.0, "formation_energy_with_spin_orbit_eV_per_atom": -2.587, "band_gap_with_spin_orbit_eV": 3.84, "dimensions_of_bonding": 3, "is_polar": false, "nearest_neighbours_Å": {"Mg–F": 2.03, "Ni–F": 2.05, "Tl–F": 2.89}, "neighbours": {"Tl": "12 F at 2.89 Å [TlF₁₂ cuboctahedron]", "Mg": "6 F at 2.03 Å [MgF₆ octahedron]", "Ni": "6 F at 2.05 Å [NiF₆ octahedron]", "F": "1 Mg at 2.03 Å, 1 Ni at 2.05 Å and 4 Tl at 2.89 Å"}, "shortest_distances_of_other_pairs_Å": {"Tl–Mg": 3.54, "Tl–Ni": 3.54}, "lowest_mixture_of_other_formulas": [{"formula": "Tl2NiF4", "space_group": "I4/mmm", "share_of_atoms": 0.7, "formation_energy_eV_per_atom": -2.107, "structure_is_from": "the Materials Project"}, {"formula": "MgF2", "space_group": "P4_2/mnm", "share_of_atoms": 0.3, "formation_energy_eV_per_atom": -3.849, "structure_is_from": "the Materials Project"}], "energy_above_that_mixture_meV_per_atom": 4}, "notes_on_the_results": {"notes": ["The lowest orders that were compared lie within 1 meV per magnetic atom of each other, so in this method the crystal would order only below about 10 K, if at all, unless other pairs of spins couple more strongly.", "Through its 12 F, Tl shares faces with 6 Tl, 4 Mg and 4 Ni, and corners with 12 Tl. Through its 6 F, Mg shares faces with 8 Tl, and corners with 6 Ni. Through its 6 F, Ni shares faces with 8 Tl, and corners with 6 Mg.", "Occupations of the d shells' natural orbitals, out of 1 for each spin, with U = 2.4 eV on Ni: Ni, majority 1.00 × 5 and minority 1.00 × 3, 0.09 × 2."]}, "run_times": {"relaxation_and_ground_state": ["The learned potential PET-OMat, first guess at the structure, which DFT may not use (10 atoms): 6 s on 4 vCPUs (AMD EPYC).", "Our DFT code, r²SCAN+U single point, 5 runs: from 4 s (10 atoms, 4×4×4 k-mesh, light settings) to 18 s (20 atoms, 32 k-points, spin-polarised, light settings) on 4 vCPUs (Intel Xeon), summing to 53 s.", "Our DFT code, r²SCAN+U relaxation (10 atoms, 4×4×4 k-mesh, spin-polarised, 6 steps): 19 s on 4 vCPUs (Intel Xeon).", "Our DFT code, r²SCAN+U relaxation, 3 runs (spin-polarised, 2 steps): from 8 s (10 atoms, 432 k-points) to 14 s (20 atoms, 216 k-points) on 16 vCPUs (Intel Xeon), summing to 31 s.", "Our DFT code, r²SCAN+U single point with band energies, 3 runs (20 atoms, 216 k-points, spin-polarised): from 19 s (bands at 64 k-points) to 27 s (bands at 24 k-points) on 16 vCPUs (Intel Xeon), summing to 70 s.", "Our DFT code, r²SCAN+U single point with band energies (20 atoms, 36 k-points, bands at 10 k-points, spin-polarised): 22 s on 4 vCPUs (Intel Xeon).", "Our DFT code, r²SCAN+U+SOC single point with band energies (20 atoms, 36 k-points, bands at 10 k-points): 14 s on 16 vCPUs (Intel Xeon).", "Together these used 37 vCPU-minutes."]}}